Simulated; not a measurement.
{"material": "perovskite SrTiO₃ with 5 Ca for Sr in 8 formula units, with its cations in a quasi-random order, stress-free", "wanted": "its permittivity, soft modes and gap, as a capacitor's dielectric", "series": ["perovskite SrTiO₃ with 5 M for Sr in 8 formula units, with its cations in a quasi-random order, stress-free: M changes", "perovskite SrTiO₃ with n times 1 Ca for Sr, with its cations in a quasi-random order, stress-free: the share changes", "perovskite ATiO₃ with 5 Ca for A in 8 formula units, with its cations in a quasi-random order, stress-free: A changes"], "method": "Plane-wave PAW DFT in VASP 6.6.1 (a patched build, r10), at 0 K and without spin, in a neutral periodic cell, Sr₃Ca₅Ti₈O₂₄. It has a cutoff of 600 eV, mostly the GW potentials, a correction for Pulay stress, and 8 k-points, moved a quarter of a step off Γ. Its cations' order is the one in that cell whose pair correlations are nearest to a random alloy's. The learned potential PET-MAD searched for distortions from 34 shaken starts, and PBEsol relaxed its lowest 3 minima and went on from the lowest. As the cell repeats, its remaining Sr atoms form endless sheets of sites under 4 Å apart. Each functional relaxed the atoms and the lattice itself, and went on downhill wherever a vibration at Γ was unstable, alone or with a strain, whose stiffness was taken from the learned potential. So only distortions with this cell's period were tried. Force constants are by central differences: along all 117 directions in PBEsol, and along the soft and polar ones (19 in r²SCAN+rVV10 and 23 in the LDA) in the others, with PBEsol's between the rest. Optical permittivities and Born charges are by perturbation theory, which VASP doesn't have for meta-GGAs. So each permittivity that is labelled r²SCAN+rVV10 has that functional's structure and forces, but PBEsol's optical part and Born charges on that structure. For fields of 1 MV/cm, the atoms are relaxed at fixed strain under the field's forces on their zero-field Born charges, with the symmetry that the field leaves. Gaps are on a finer mesh through Γ. A hybrid's is for the r²SCAN+rVV10 structure, as PBEsol's gap there plus the hybrid's change from it on a coarse mesh. The dielectric-dependent hybrid is PBE0 with its share of exact exchange set to 1 over PBEsol's mean optical permittivity there.", "definitions": "Permittivities are relative and at fixed strain, for one domain with classical ions at 0 K, and have no part from moving walls, hopping defects or carriers. a, b and c are the conventional axes of the ideal perovskite structure, as this cell deforms them. Where it shears them, values along a, b and c are along the three perpendicular directions that lie nearest to them. A mean is a third of the trace. A numerical range is for every force constant being 0.1 eV/Å² stiffer or softer, and a permittivity is given as over a value where a direction that carries a dipole is too flat to resolve. The permittivity between two fields is the change in electric displacement over the change in field, each applied to the relaxed cell. An axis's soft mode is the lowest transverse vibration that gives at least a tenth of the ions' permittivity along it, or else the one that gives most. Where several give about a tenth, a slight change in the forces can change which that is. A negative frequency is an imaginary one. A polar distortion is one that allows a polarisation which the ions on their ideal sites wouldn't, and may be only a dopant's off-centring. Shifts are from the nearest ideal sites, less the anions' mean shift. Their polarisation has no part from the electrons, and includes that of the atoms that move around a dopant or vacancy, which isn't ferroelectricity. Space groups hold within 0.012 Å, and coordinations are Hoppe's effective ones. A cell's framework is the bonds of the cations on Ti's sites, up to 1.3 times each one's mean length. The cell counts as its phase while it keeps most of the ideal framework's bonds, gains few others, and keeps roughly its shape, so it may be tilted, distorted, or rebuilt around a dopant.", "known_errors": ["Against measurements, where the first method is judged by marks that were set beforehand. In these checks alone, a cell with any polar distortion counts as having a 1/ε of 0, since none of the measured crystals is ferroelectric.", "1/ε of titanates and KTaO₃ at room temperature, in r²SCAN+rVV10, PBEsol and the LDA: 5 values are off by a mean 46%, 61% and 32%, or with signs −43%, −61% and −12% (mark 20%). That misses. Scored again afterwards, with each polar cell's own permittivity: 5 values are off by a mean 36%, 42% and 32%, or with signs −33%, −41% and −12%.", "1/ε of rutile, titanates and BaZrO₃ under 50 K, in r²SCAN+rVV10, PBEsol and the LDA: 6 values are off by a mean 32%, 49% and 31%, or with signs −27%, −49% and −2.7% (mark 20%). That misses.", "1/ε between undoped oxides or their axes, in r²SCAN+rVV10, PBEsol and the LDA: 20 changes are off by 23%, 24% and 26% of their mean size (mark 50%); the sign is right in 20, 20 and 20 of 20 (mark 80%). That passes. Scored again afterwards, with each polar cell's own permittivity: 20 changes are off by 24%, 26% and 26% of their mean size; the sign is right in 20, 19 and 20 of 20.", "1/ε with doping or alloying, in rutile, perovskites and MgO, where Al in rutile has only a sign, in r²SCAN+rVV10, PBEsol and the LDA: 7 changes are off by 132%, 122% and 136% of their mean size (mark 50%); the sign is right in 8, 5 and 7 of 10 (mark 80%). That misses. Scored again afterwards, with each polar cell's own permittivity: 7 changes are off by 62%, 72% and 63% of their mean size; the sign is right in 8, 6 and 7 of 10.", "Whether a crystal, alloy or strained film is ferroelectric when cold, in r²SCAN+rVV10, PBEsol and the LDA: it's right in 17, 15 and 17 of 19 (mark 80%). That passes.", "SrTiO₃'s permittivity between ±1 MV/cm at room temperature, from a fit that is probably extrapolated, and which of two directions in rutile a field lowers more, in r²SCAN+rVV10, PBEsol and the LDA: 1 value is off by 39%, 54% and 17%, or with signs 39%, 54% and 17% (mark 30%); the sign is right in 1, 1 and 1 of 1 (mark 100%). That misses.", "Undoped oxides' soft modes at room temperature, in r²SCAN+rVV10, PBEsol and the LDA: 11 values are off by a mean 17%, 27% and 15%, or with signs −14%, −27% and −9% (mark 15%). That misses.", "Undoped oxides' lattice constants at room temperature, in r²SCAN+rVV10, PBEsol and the LDA: 12 values are off by a mean 0.2%, 0.3% and 1.2%, or with signs −0.2%, −0.3% and −1.2% (mark 0.5%). That passes.", "Undoped oxides' optical permittivity, which for the first method is PBEsol's on its structure, in r²SCAN+rVV10, PBEsol and the LDA: 7 values are off by a mean 15%, 16% and 15%, or with signs 15%, 16% and 15% (mark 10%). That misses.", "Undoped oxides' gaps, mostly optical ones, in HSE06, the dielectric-dependent hybrid, r²SCAN+rVV10, PBEsol and the LDA: 18 values are off by a mean 8%, 6%, 29%, 42% and 40%, or with signs −2.6%, 3.0%, −29%, −42% and −40% (mark 10%); 11 changes are off by 38%, 20%, 38%, 48% and 43% of their mean size (mark 50%); the sign is right in 10, 11, 10, 9 and 10 of 11 (mark 80%). That passes.", "Undoped SrTiO₃ is slightly ferroelectric here in r²SCAN+rVV10 and PBEsol, but not in the LDA, so a change that undoes this can raise its permittivity. The real crystal isn't polar even when cold, because of its ions' quantum motion, which is left out here.", "A ferroelectric cell's permittivity is that of one frozen domain. So a dopant or strain that makes it more polar can lower it here, and yet raise it at room temperature, by bringing the Curie point nearer. No such permittivity has a check against measurements.", "A finer k-mesh moved a soft mode's force constant by up to 0.1 eV/Å² in rutile, anatase and SrTiO₃, which is about 3% of a permittivity of 100, and 30% of one of 1,000. Equivalent axes can differ by as much. Four cases were repeated whole on finer meshes, which moved their gaps by under 1%.", "In the first 63 repeats in Quantum ESPRESSO, with other potentials, PBEsol's 1/ε differed by a median 3%. Soft crystals differed more: KTaO₃'s permittivity was about 330 here and 2,500 there, and BaO's 109 and 75.", "A doped cell is one arrangement, and not an average over them. So the arrangement, and the cell's shape, can decide the sign of a change, and of a trend with the share.", "The learned potential slightly favours polar forms. Of the first 135 cells that were searched again from another seed, two ended lower, by 1 and 4 meV per formula unit. "], "doubts": ["Some of these results are doubtful; see the notes after them."], "static_permittivity_along_a_b_c": {"r²SCAN+rVV10": [338, 143, 146], "PBEsol": [460, 147, 140], "LDA": [211, 145, 184]}, "principal_static_permittivities": {"r²SCAN+rVV10": [116, 174, 338], "PBEsol": [110, 177, 460], "LDA": [140, 189, 211]}, "optical_permittivity_along_a_b_c": {"PBEsol on the r²SCAN+rVV10 structure": [6.24, 6.17, 6.09], "PBEsol": [6.22, 6.14, 6.06], "LDA": [6.3, 6.27, 6.23]}, "along a (the most polarisable axis in PBEsol)": {"static_permittivity's_numerical_range": {"r²SCAN+rVV10": [297, 393], "PBEsol": [385, 570], "LDA": [195, 230]}, "permittivity_between_fields_of_±1_MV_per_cm": {"r²SCAN+rVV10": 188, "PBEsol": 201, "LDA": 156}, "polarisation_gained_in_each_field_uC_per_cm2": {"r²SCAN+rVV10": [16.53, 16.53], "PBEsol": [17.71, 17.71], "LDA": [13.71, 13.71]}, "energy_stored_in_each_field_J_per_cm3": {"r²SCAN+rVV10": [6.46, 6.46], "PBEsol": [6.4, 6.4], "LDA": [5.91, 5.91]}}, "soft_mode_along_a_b_c_per_cm": {"r²SCAN+rVV10": [82, 101, 82], "PBEsol": [70, 97, 79], "LDA": [101, 117, 87]}, "its_share_of_the_ions'_permittivity": {"r²SCAN+rVV10": [0.92, 0.15, 0.25], "PBEsol": [0.94, 0.13, 0.2], "LDA": [0.56, 0.15, 0.14]}, "the_cell's_lowest_and_highest_optical_vibration_per_cm": {"PBEsol": [70, 809]}, "gap_eV": {"r²SCAN+rVV10": 2.72, "PBEsol": 2.34, "LDA": 2.33, "HSE06": 3.87, "dielectric-dependent hybrid": 3.8}, "dielectric-dependent_hybrid's_share_of_exact_exchange": 0.162, "space_group": {"r²SCAN+rVV10": "Pm, with a polar distortion", "PBEsol": "Pm, with a polar distortion", "LDA": "Pm, with a polar distortion"}, "a_b_c_A": {"r²SCAN+rVV10": [3.84, 3.852, 3.85], "PBEsol": [3.832, 3.848, 3.847], "LDA": [3.797, 3.81, 3.805]}, "angles_deg": {"r²SCAN+rVV10": [90.3, 90.0, 90.0], "PBEsol": [90.4, 90.0, 90.0], "LDA": [90.5, 90.0, 90.0]}, "volume_per_formula_unit_A3": {"r²SCAN+rVV10": 56.95, "PBEsol": 56.72, "LDA": 55.03}, "mean_polar_shift_of_Ti_along_a_b_c_A": {"r²SCAN+rVV10": [0.0, -0.053, 0.061], "PBEsol": [0.0, -0.057, 0.067], "LDA": [0.0, -0.038, 0.037]}, "mean_angle_at_the_anions_that_join_octahedra_deg": {"r²SCAN+rVV10": 159.3, "PBEsol": 158.5, "LDA": 157.9}, "what_explains_them_in_r²SCAN+rVV10": {"by_element": {"Sr": {"mean_bond_A": 2.638, "shortest_bond_A": 2.46, "coordination": 9.4, "largest_shift_A": 0.07, "mean_PBEsol_born_charge_along_a_b_c_e": [2.51, 2.48, 2.55]}, "Ca": {"mean_bond_A": 2.524, "shortest_bond_A": 2.368, "coordination": 8.4, "largest_shift_A": 0.25, "mean_PBEsol_born_charge_along_a_b_c_e": [2.44, 2.54, 2.46]}, "Ti": {"mean_bond_A": 1.949, "shortest_bond_A": 1.887, "coordination": 5.9, "largest_shift_A": 0.09, "mean_PBEsol_born_charge_along_a_b_c_e": [7.0, 6.88, 6.74]}, "O": {"largest_shift_A": 0.43, "mean_PBEsol_born_charge_along_a_b_c_e": [-3.15, -3.13, -3.08]}}, "framework's_bonds": {"ideal": 48, "lost": 0, "new": 0}, "valence_edge": {"over_the_mean_potential_at_the_oxygen_cores_eV": 122.0, "elements'_shares": {"O": 0.96}}, "conduction_edge": {"over_the_mean_potential_at_the_oxygen_cores_eV": 124.72, "elements'_shares": {"Ti": 0.94}}}, "changes": {"from": "perovskite SrTiO₃, stress-free", "1000 over the mean static permittivity": {"r²SCAN+rVV10": 3.3, "PBEsol": 0.9, "LDA": 4.1, "methods_agree_on_the_sign": "yes"}, "the permittivity between fields of ±1 MV/cm along the most polarisable axis": {"r²SCAN+rVV10": -51.0, "PBEsol": -66.0, "LDA": -39.0, "methods_agree_on_the_sign": "yes"}, "the gap, in eV": {"r²SCAN+rVV10": 0.34, "PBEsol": 0.22, "LDA": 0.35, "HSE06": 0.38, "dielectric-dependent hybrid": 0.38, "methods_agree_on_the_sign": "yes"}}, "second_code": {"method": "PBEsol in Quantum ESPRESSO 7.5, with PseudoDojo's norm-conserving potentials at 100 Ry, on VASP's PBEsol structure and k-points. It has its own optical permittivity, Born charges and forces, with the ions free only along VASP's responses to fields. A negative inverse means that this structure is unstable there.", "1000_over_each_principal_static_permittivity": {"VASP": [2.2, 5.7, 9.1], "Quantum ESPRESSO": [2.7, 6.1, 9.4]}, "mean_optical_permittivity": {"VASP": 6.14, "Quantum ESPRESSO": 6.07}, "its_pressure_less_VASP's_GPa": -0.4}, "r²SCAN+rVV10_structure": {"cell_A": [[7.68, 0.0, 0.0], [0.0, 7.704, -0.022], [0.0, -0.022, 7.701]], "fractional_positions": {"Sr": "0.0000 0.0096 0.9939; 0.0000 0.5094 0.9908; 0.0000 0.5098 0.4927", "Ca": "0.0000 0.0095 0.4864; 0.5000 0.9789 0.0177; 0.5000 0.9848 0.5224; 0.5000 0.4855 0.0190; 0.5000 0.4766 0.5149", "Ti": "0.2545 0.2437 0.2535; 0.2542 0.2454 0.7552; 0.2534 0.7495 0.2580; 0.2544 0.7453 0.7522; 0.7455 0.2437 0.2535; 0.7458 0.2454 0.7552; 0.7466 0.7495 0.2580; 0.7456 0.7453 0.7522", "O": "0.2236 0.2807 0.9966; 0.0000 0.2649 0.2791; 0.2315 0.0024 0.2176; 0.2888 0.2189 0.4969; 0.0000 0.2164 0.7166; 0.2911 0.0019 0.7810; 0.2906 0.7219 0.9973; 0.0000 0.7308 0.2224; 0.2821 0.5032 0.2810; 0.2164 0.7910 0.4981; 0.0000 0.7724 0.7776; 0.2275 0.5021 0.7179; 0.7764 0.2807 0.9966; 0.5000 0.2313 0.2038; 0.7685 0.0024 0.2176; 0.7112 0.2189 0.4969; 0.5000 0.2935 0.7735; 0.7089 0.0019 0.7810; 0.7094 0.7219 0.9973; 0.5000 0.7894 0.2808; 0.7179 0.5032 0.2810; 0.7836 0.7910 0.4981; 0.5000 0.7253 0.6979; 0.7725 0.5021 0.7179"}}, "notes_on_the_results": {"doubts": ["In r²SCAN+rVV10, PBEsol and the LDA the cell is polar, so its permittivity may be a frozen ferroelectric's, and far from that at room temperature."]}, "run_times": ["a search with the learned potential PET-MAD, 3 runs (20 to 40 atoms): 93 to 306 s each on 16 vCPUs (AMD EPYC).", "PBEsol permittivity and Born charges by perturbation theory in Quantum ESPRESSO (40 atoms): 2,055 s on 32 vCPUs (Intel Xeon).", "PBEsol forces on displaced atoms in Quantum ESPRESSO, 3 runs (40 atoms): 389 to 621 s each on 32 vCPUs (AMD EPYC, Intel Xeon)."]}